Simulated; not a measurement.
{"formula": "Na2Cu2PuS4", "space_group": "C2/m", "property": "effective masses", "method": {"name": "r²SCAN without spin–orbit coupling or phonons, as the bare bands' conductivity masses, averaged over each edge's carriers at 300 K", "program": "The DFT code and BoltzTraP2 26.3.1", "known_error": "We have no test on magnets or on bands as narrow as its electrons', whose masses depend strongly on the functional, and whose real carriers often hop as small polarons."}, "notes": ["A carrier's mass is the harmonic mean over directions.", "The distance to the next band is the least at one k-point, among the states within 0.1 eV of the edge.", "The masses are averaged over magnetic domains.", "The moments are held in their order, which a real crystal may have lost at 300 K. Another order, even of nearly the same energy, can halve or double a heavy mass.", "In reality an actinide's 5f bands are much changed by spin–orbit coupling and by correlation, which are left out, so the figures for any edge that is made of them are only a rough guide.", "The remaining notes are on the crystal's structure and ground state.", "A partly filled 5f shell has several states in r²SCAN, and a calculation can end in one that is up to 0.1 eV per atom above the lowest, with another gap and another ranking of the magnetic orders.", "r²SCAN puts the filled 5f levels of plutonium too high and the empty ones too low, so the real gap may be much wider than r²SCAN's.", "r²SCAN can choose the wrong magnetic order, or give one to a crystal that really has none."], "caution": "Some of these results are doubtful; see the notes after them.", "values": {"electron_mass_mₑ": 7.4, "electron_masses_by_direction_mₑ": {"at 3° from a": 3.1, "along b": 18, "at 3° from the normal to the ab plane": 32}, "electron_density_of_states_mass_mₑ": 11, "effective_density_of_conduction_states_at_300_K_per_cm3": 8.9e+20, "distance_to_the_next_conduction_band_of_its_spin_eV": 0.02, "hole_mass_mₑ": 1.6, "hole_masses_by_direction_mₑ": {"along b": 0.59, "at 20° from [10−1]": 10, "at 18° from [101]": 22}, "hole_density_of_states_mass_mₑ": 3.5, "effective_density_of_valence_states_at_300_K_per_cm3": 1.7e+20, "distance_to_the_next_valence_band_of_its_spin_eV": 0.07}, "structure": {"cell": {"a": 14.076, "b": 3.864, "c": 7.208, "beta": 114.01}, "sites": [["Na", "4i", 0.135, 0, 0.5635], ["Cu", "4i", 0.3173, 0, 0.0142], ["Pu", "2a", 0, 0, 0], ["S", "4i", 0.2095, 0, 0.1956], ["S", "4i", 0.4869, 0, 0.2515]], "relaxed_in": "r²SCAN", "starting_structure": "a calculated one from the Alexandria database"}, "ground_state": {"method": "r²SCAN", "program": "dft", "energy_above_hull_meV_per_atom": 0, "magnetic_order": "antiferromagnetic"}, "notes_on_the_results": {"notes": ["The gap of these bands, 0.36 eV, is well under HSE06's, 1.04, so their edges may be other states than the real ones, or have other shapes.", "The magnetic cell is twice as large as the crystal's primitive cell. That folds the bands, so the next band can be the same one, brought from another wavevector.", "The remaining notes are on the crystal's structure and ground state.", "The ground state's moments on plutonium are the spins alone, without the orbital moments that spin–orbit coupling brings. The real moments on plutonium, and their order, may be quite different, or they may vanish."]}, "run_times": {"this_property": ["r²SCAN single point with band energies, 6 runs (18 atoms, 120 k-points, spin-polarised): from 54 s (bands at 1 k-point) to 3.0 min (bands at 320 k-points) on 16 vCPUs (Intel Xeon), summing to 13 min.", "BoltzTraP2, band interpolation and Boltzmann transport (18 atoms, 12 bands, 619 irreducible k-points): 11 s on 4 vCPUs (Intel Xeon).", "Together these used 3.4 vCPU-hours."]}}